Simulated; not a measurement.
{"formula": "AgAl3As2Te2", "space_group": "P-4m2", "property": "point defect", "of": {"defect": "Si on Al's site", "site": ["Al", "1d", 0, 0, 0.5]}, "method": {"name": "DD-RSH-CAM supercell at one k-point, with the atoms held where r²SCAN+rVV10 left them after a search in PBEsol, and corrected for its size", "program": "VASP 6.6.1, with our DFT code for the band gap and the permittivities, and pydefect 0.10.1 for the correction", "known_error": "Seventeen donors' levels were 0.19 eV from measured ones on average, but the six deeper than 0.1 eV were 0.4 off and the worst 1.7."}, "notes": ["VASP then ran DD-RSH-CAM on four of the defect's structures and on the perfect cell, with the atoms held. Those are the states that were stable in r²SCAN or might become so, and the hybrid hasn't tested any other charge. The valence-band top is the perfect cell's highest level, moved by r²SCAN's step from its k-point to the true top, and the gap of 1.7 eV is DD-RSH-CAM's by our DFT code. These values leave out spin–orbit coupling, which narrows the ground state's gap by 0.03 eV. DD-RSH-CAM's share of exact exchange falls from 100% at short range to 12% at long range, which is the inverse of the crystal's electronic permittivity, and is half way between at 0.4 Å.", "Only the nearest neighbours are listed, so longer bonds may be left out.", "The remaining notes are on the crystal's structure and ground state.", "r²SCAN+rVV10 puts Cu's and Ag's filled d levels too high, so such a compound's gap is typically 0.6 to 1.1 eV too narrow, and can close."], "caution": "Some of these results are doubtful; see the notes after them.", "structure": {"cell": {"a": 4.123, "c": 12.369}, "sites": [["Ag", "1a", 0, 0, 0], ["Al", "1d", 0, 0, 0.5], ["Al", "2f", 0.5, 0.5, 0.2775], ["As", "2g", 0, 0.5, 0.3886], ["Te", "2g", 0, 0.5, 0.8522]], "relaxed_in": "r²SCAN+rVV10", "starting_structure": "a calculated one, made by putting other elements into a structure from the Materials Project or the Crystallography Open Database and relaxing it with the learned potential PET-OMat"}, "values": {"host_band_gap_eV": 1.73, "stable_charges": [1, -1], "further_charges_may_be_stable": true, "transition_levels": [{"charges": "+1/-1", "above_valence_band_eV": 1.39, "below_conduction_band_eV": 0.34}]}, "ground_state": {"method": "r²SCAN+rVV10", "program": "our DFT code", "energy_above_hull_meV_per_atom": 32, "magnetic_order": "none"}, "notes_on_the_results": {"notes": ["Charges from +1 to −1 were calculated, in a supercell of 64 atoms whose images lie 11.7 Å apart. There, at one mean-value k-point, away from Γ, VASP relaxed twelve defect structures with PBEsol, and then, with r²SCAN+rVV10, the best at each charge that the defect held. A relaxation stops, often at its first step in the second functional, once it is predicted to gain under 4 meV more in the first or 8 meV in the second, and that gain is counted. One that runs out of steps may have up to 50 meV left. The size correction (after Kumagai and Oba) uses a static permittivity of 9.8. Of two sites it is on the one that is lowest at a charge of +1, by 0.11 eV in PBEsol. Its other charges were started only there, and on another site its levels may differ.", "As the Fermi level rises through the gap, the defect's charge goes from +1 to −1. (+1/−1) lies 1.39 eV above the valence-band top and 0.34 eV below the conduction-band bottom. It takes more than one electron at once, but there the charge 0 lies 0.01 eV higher, so near that a negative U isn't shown.", "Counting from the valence-band top, the study from r²SCAN+rVV10's energies, in HSE06's gap of 1.5 eV, has (+1/0) at 1.15 eV; (0/−1) at 1.29 eV. That puts (+1/0) 0.38 eV and (0/−1) 0.25 eV below HSE06's conduction-band bottom. That study's energy at a charge of 0 isn't plain r²SCAN's, whose self-interaction tends to spread a carrier. The trapped electron's energy is taken from its orbital, as calculated in the same structure without that carrier. Not all of that study's levels are settled.", "At a charge of +1, it has 4 As at 2.42 Å, where Al had 4 As at 2.48 Å. At a charge of −1, it has 3 As at 2.41 to 2.43 Å and 1 Al at 2.81 Å, where Al had 4 As at 2.48 Å (of which 1 As is now 3.73 Å away), and lies 1.4 Å off the site.", "With self-interaction taken out, the study in r²SCAN traps an electron 0.38 eV from the conduction-band bottom, at a charge of 0. Methods can differ by half an eV or more on such a carrier, even on one structure.", "These further numbers aren't settled. Another state at a charge of 0 isn't counted, since a carrier has a wide orbital, which in so small a cell gains too much by exchange with itself. If it is counted, then by DD-RSH-CAM's own states, at +1, 0 and −1, (+1/0) lies 0.41 eV below the conduction-band bottom, and (0/−1) lies 0.26 eV below the conduction-band bottom. The energy of so spread an electron depends on the cell. At its one k-point, the perfect crystal's lowest empty level lies 0.32 eV above the conduction-band bottom, and the electron gains up to 0.19 eV by exchange with itself."]}, "run_times": {"this_property": ["Our DFT code, r²SCAN DFPT permittivity and Born charges with their ground state (8 atoms, 128 k-points, 432-point k-mesh for the density and further k-points of its own for the field's response): 34 s on 16 vCPUs (AMD EPYC).", "Our DFT code, RPA@r²SCAN dielectric matrix at one q-point with its ground state (8 atoms, 4 k-points, 877 empty bands, 150 eV screening cutoff): 12 s on 16 vCPUs (AMD EPYC).", "Our DFT code, DD-RSH-CAM single point (8 atoms, 147 k-points): 93 s on 16 vCPUs (AMD EPYC).", "Our DFT code, DD-RSH-CAM's screened stand-in single point with band energies (8 atoms, 147 k-points, bands at 3 k-points): 1.9 min on 16 vCPUs (AMD EPYC).", "Our DFT code, r²SCAN single point, 2 runs (8 atoms): 10 s (50 k-points) and 10 s (243 k-points) on 4 vCPUs.", "Our DFT code, r²SCAN single point with band energies, 2 runs (8 atoms, 50 k-points): 9 s (bands at 10 k-points) and 12 s (bands at 42 k-points) on 4 vCPUs (AMD EPYC).", "Our DFT code, HSE06 single point with band energies (8 atoms, 147 k-points, bands at 3 k-points): 1.8 min on 16 vCPUs (AMD EPYC).", "Our DFT code, r²SCAN single point with band energies (8 atoms, 147 k-points, bands at 4 k-points): 8 s on 4 vCPUs (AMD EPYC).", "Our DFT code, r²SCAN DFPT Γ-point phonons, permittivity and Born charges with their ground state (8 atoms, 128 k-points, 432-point k-mesh for the density and further k-points of its own for the field's response): 54 s on 16 vCPUs (AMD EPYC).", "pydefect, finite-size charge corrections, 17 runs: 2 to 3 s each on 4 vCPUs (AMD EPYC), summing to 40 s.", "Its runs, timed or not, include those on the perfect crystal, and the semilocal search for the defect's structures."]}}